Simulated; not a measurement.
{"formula": "Mg3HgSe4", "space_group": "P-43m", "property": "point defect", "of": {"defect": "Se vacancy"}, "method": {"name": "DD-RSH-CAM supercell at one k-point, with the atoms held where r²SCAN+rVV10 left them after a search in PBEsol, and corrected for its size", "program": "VASP 6.6.1, with our DFT code for the band gap and the permittivities, and pydefect 0.10.1 for the correction", "known_error": "Seven anion vacancies' levels were 0.2 eV from measured ones on average."}, "notes": ["Charges from +2 to 0 were calculated, in a supercell of 48 atoms whose images lie 10.4 Å apart. There, at one mean-value k-point, away from Γ, VASP relaxed eight defect structures with PBEsol, and then, with r²SCAN+rVV10, the best at each charge that the defect held. A relaxation stops, often at its first step in the second functional, once it is predicted to gain under 4 meV more in the first or 8 meV in the second, and that gain is counted. One that runs out of steps may have up to 50 meV left. The size correction (after Kumagai and Oba) uses a static permittivity of 9.2.", "VASP then ran DD-RSH-CAM on four of the defect's structures and on the perfect cell, with the atoms held. Those are the states that were stable in r²SCAN or might become so, and the hybrid hasn't tested any other charge. The valence-band top is the perfect cell's highest level, moved by r²SCAN's step from its k-point to the true top, and the gap of 3.0 eV is DD-RSH-CAM's by our DFT code. These values leave out spin–orbit coupling, which narrows the ground state's gap by 0.12 eV. DD-RSH-CAM's share of exact exchange falls from 100% at short range to 19% at long range, which is the inverse of the crystal's electronic permittivity, and is half way between at 0.4 Å.", "Only the nearest neighbours are listed, so longer bonds may be left out.", "The remaining notes are on the crystal's structure and ground state.", "The gap in r²SCAN+rVV10 is typically 20 to 30% too narrow, by our tests.", "With spin–orbit coupling a gap in r²SCAN+rVV10 is usually too narrow, so it needn't be nearer the real one than the gap without."], "caution": "Some of these results are doubtful; see the notes after them.", "structure": {"cell": {"a": 5.979}, "sites": [["Mg", "3c", 0, 0.5, 0.5], ["Hg", "1a", 0, 0, 0], ["Se", "4e", 0.2575, 0.2575, 0.2575]], "relaxed_in": "r²SCAN+rVV10", "starting_structure": "a calculated one, made by putting other elements into a structure from the Materials Project or the Crystallography Open Database and relaxing it with the learned potential PET-OMat"}, "values": {"host_band_gap_eV": 3.04, "stable_charges": [2, 0], "further_charges_may_be_stable": true, "transition_levels": [{"charges": "+2/0", "above_valence_band_eV": 1.9, "below_conduction_band_eV": 1.14}]}, "ground_state": {"method": "r²SCAN+rVV10", "program": "our DFT code", "energy_above_hull_meV_per_atom": 31, "magnetic_order": "none"}, "notes_on_the_results": {"notes": ["As the Fermi level rises through the gap, the defect's charge goes from +2 to 0. (+2/0) lies 1.90 eV above the valence-band top and 1.14 eV below the conduction-band bottom. It takes more than one electron at once (negative U), and there the charge +1 lies 0.47 eV higher. No negative state was found to be stable in the gap.", "Counting from the valence-band top, the study from r²SCAN+rVV10's energies, in HSE06's gap of 2.3 eV, has (+2/0) at 1.13 eV. That puts (+2/0) 1.20 eV below HSE06's conduction-band bottom.", "At a charge of +2, its 3 nearest Mg (at first 2.56 Å away) move about 0.65 Å outwards, and its nearest Hg (at first 2.67 Å away) moves about 0.6 Å outwards. At a charge of 0, one Hg atom nearby moves 1.3 Å towards the site, and then has 3 Se at 3.07 Å and 3 Mg at 3.19 to 3.21 Å.", "No run was made at a negative charge, since the search stops where PBEsol shows no level of the defect's own for more electrons, so such a state isn't ruled out.", "Another form of this crystal is 1 meV per atom lower, so this one may be unstable to a distortion that this supercell can't hold."]}, "run_times": {"this_property": ["Our DFT code, r²SCAN DFPT permittivity and Born charges with their ground state (8 atoms, 5×5×5 k-mesh, further k-points of its own for the field's response): 42 s on 4 vCPUs (Intel Xeon 6975P-C).", "Our DFT code, RPA@r²SCAN dielectric matrix at one q-point with its ground state (8 atoms, 4 k-points, 892 empty bands, 150 eV screening cutoff): 13 s on 16 vCPUs (Intel Xeon).", "Our DFT code, DD-RSH-CAM single point (8 atoms, 54 k-points): 23 s on 16 vCPUs (Intel Xeon).", "Our DFT code, r²SCAN single point, 2 runs (8 atoms): 7 s (54 k-points) and 8 s (256 k-points) on 4 vCPUs.", "Our DFT code, r²SCAN single point with band energies, 2 runs (8 atoms, 54 k-points): 6 s (bands at 2 k-points) and 9 s (bands at 19 k-points) on 4 vCPUs.", "Our DFT code, HSE06 single point (8 atoms, 54 k-points): 16 s on 16 vCPUs (AMD EPYC).", "Our DFT code, r²SCAN single point with band energies (8 atoms, 5×5×5 k-mesh, bands at 4 k-points): 8 s on 4 vCPUs (Intel Xeon 6975P-C).", "Our DFT code, r²SCAN DFPT Γ-point phonons, permittivity and Born charges with their ground state (8 atoms, 5×5×5 k-mesh, further k-points of its own for the field's response): 93 s on 4 vCPUs (Intel Xeon 6975P-C).", "pydefect, finite-size charge corrections, 13 runs: 2 to 5 s each on 4 vCPUs, summing to 32 s.", "Its runs, timed or not, include those on the perfect crystal, and the semilocal search for the defect's structures."]}}